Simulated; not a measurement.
{"formula": "TiPd8Zn2", "space_group": "Immm", "property": "optical response and colour of a metal", "method": {"name": "r²SCAN", "program": "dft", "known_error": "In our tests on 21 metals, its reflectance near 633 nm missed the measured one by 4 percentage points in the median, but by 19 to 28 in copper, TiN and AuAl₂, and in an earlier test by 38 in VN."}, "notes": ["The spectrum is that of independent particles, without local fields or spin–orbit coupling. The free electrons' damping isn't calculated, but taken as 0.1 eV. The transitions between bands are smeared by 0.1 eV, and their lifetimes, which would smooth peaks and dips, are left out.", "A reflectance is a flat surface's at normal incidence, and the colour is that of its mirror reflection in daylight. They and ε are means over polarisations. The film is free-standing and has that mean ε, and the sunlight is AM1.5G. The sphere is far smaller than the wavelength, and a value for a range is a mean over photon energy.", "The lowest plasmon is taken as the first energy at which ε₁ rises through zero with an ε₂ under 2, or under 5 if that zero is sharp."], "values": {"unscreened_plasma_energy_of_free_electrons_eV": 3.8, "least_unscreened_plasma_energy_over_polarisations_eV": 3.33, "polarisation_of_plasmon_and_onset": "along b", "lowest_plasmon_eV": null, "interband_onset_eV": null, "reflectance_percent": {"450 nm": 65, "550 nm": 62, "633 nm": 64, "650 nm": 63}, "permittivity_at_633_nm": {"ε1": -4.4, "ε2": 32}, "interband_ε2": {"0.5 eV": 77, "0.75 eV": 52, "1 eV": 35, "1.25 eV": 34, "1.5 eV": 34, "2 eV": 31, "3 eV": 14, "5 eV": 5.3}, "plasmonic_quality_−ε1/ε2_at_633_nm": 0.14, "colour_CIELAB": {"L*": 83, "a*": 1, "b*": -2, "C*": 2}, "sunlight_absorbed_by_an_opaque_piece_percent": 37, "daylight_through_a_10_nm_film_percent": 16, "width_of_hyperbolic_range_eV": 0.0, "absorption_of_a_small_sphere_in_water_um2_per_um3": {"400 to 700 nm": 12, "700 to 1350 nm": 4.0}, "mean_interband_ε2_from_800_to_2500_nm": 43}, "structure": {"cell": {"a": 4.033, "b": 6.843, "c": 11.953}, "sites": [["Ti", "2a", 0, 0, 0], ["Pd", "4h", 0, 0.2007, 0.5], ["Pd", "4j", 0.5, 0, 0.1464], ["Pd", "8l", 0, 0.2747, 0.1611], ["Zn", "4i", 0, 0, 0.3124]], "relaxed_in": "r²SCAN", "starting_structure": "a calculated one from the Alexandria database"}, "ground_state": {"method": "r²SCAN", "program": "dft", "energy_above_hull_meV_per_atom": 69, "magnetic_order": "none"}, "notes_on_the_results": {"notes": ["The free electrons' plasma energy is 3.80 eV (3.7 along a, 4.3 along b and 3.3 along c). The plasmon is given for light polarised along b, where the crystal conducts best. That polarisation's ε₁ first rises through zero at 1.12 eV, but with an ε₂ of 30 that is too damped to count as a plasmon. That polarisation has no plasmon up to 24 eV.", "For light polarised along b, the ε₂ of the transitions between bands is already over 1 at 0.3 eV, the lowest energy that is looked at, so no onset is given.", "At 633 nm, by axis, ε is 3.4 + 32i along a, −13 + 34i along b and −3.7 + 31i along c. Depending on the polarisation, it reflects 59% along a, 69% along b and 63% along c, a contrast of 10 points.", "The absorption of a small sphere of it in water has no strong, clear peak between 0.5 and 5 eV, but rises to 99 μm² per μm³ by 5 eV. The sphere's plasmon needs ε₁ near −3.5 and a small ε₂.", "From 0.56 eV to 2.15 eV, ε₁ is negative for one polarisation and positive for another, and that is the widest of several such stretches. But to count as hyperbolic it has to be larger in size than ε₂ in both, and no such range is 0.05 eV wide. Within that stretch it comes nearest at 1.85 eV, where ε is 7.0 + 32i along a, −7.9 + 36i along b and −1.0 + 32i along c."]}, "run_times": {"this_property": ["r²SCAN single point with independent-particle optics (11 atoms, 432 k-points, 188 bands, k·p interpolation between the k-points): 5.3 min on 4 vCPUs (Intel Xeon)."]}}